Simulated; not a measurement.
{"formula": "BiOCl", "space_group": "P4/nmm", "property": "relaxed structure and ground state", "method": {"name": "B3LYP", "program": "dft", "in_general": "The crystal is relaxed with density functional theory in a plane-wave PAW code, using B3LYP, a hybrid functional that was fitted to molecules, with a fifth of exact exchange, with spin. DFT starts from a learned potential's guess (PET-MAD or PET-OMat) where that lies near the starting structure, and from the starting structure too where the guess goes far. A few collinear magnetic orders are tried wherever a moment survives, and the relaxation keeps the starting symmetry unless such an order lowers it. All this is at 0 K, for perfectly ordered crystals, without zero-point energy, spin–orbit coupling, a Hubbard U or long-range dispersion forces. Here r²SCAN relaxes each crystal first and searches its magnetic orders. B3LYP then relaxes it again on a coarser k-mesh, and its energy is corrected to the usual mesh by the change that r²SCAN shows between the two. In HSE06, where we tested it, that leaves an error of about 2 meV per atom in an insulator, and up to 20 in a metal. Where both functionals give a crystal no moments and a gap of over 0.15 eV, and r²SCAN shows that the coarser mesh displaces its structure, that is corrected in the same way.", "caveats": ["Spin–orbit coupling, which is left out, may narrow this gap. In our tests on 266 insulators with bismuth, pooled over methods from PBE and r²SCAN to hybrids and G₀W₀, it took 0.45 eV off the gap in the median, and up to 1.7."]}, "caution": "Some of these results are doubtful; see the notes after them.", "structure": {"origin_choice": 2, "cell": {"a": 3.909, "c": 8.863}, "sites": [["Bi", "2c", 0.25, 0.25, 0.143], ["O", "2a", 0.75, 0.25, 0], ["Cl", "2c", 0.25, 0.25, 0.6951]], "relaxed_in": "B3LYP", "starting_structure": "a measured one from the Crystallography Open Database", "before_relaxation": {"space_group": "P4/nmm", "origin_choice": 2, "cell": {"a": 3.886, "c": 7.349}, "sites": [["Bi", "2c", 0.25, 0.25, 0.171], ["O", "2a", 0.75, 0.25, 0], ["Cl", "2c", 0.25, 0.25, 0.6472]]}}, "values": {"volume_Å3_per_atom": 22.57, "density_g_per_cm3": 6.39, "formation_energy_eV_per_atom": -1.241, "band_gap_eV": 4.09, "least_direct_gap_eV": 4.72, "magnetic_order": "none"}, "measured": ["Measured at an unlisted temperature: a = 3.886 Å and c = 7.349 Å (Biswas et al., Crystal Growth & Design, 2013; COD 4509949). The relaxed volume is 22.0% larger. In the measured cell, the relaxed fractional coordinates put every atom within 0.36 Å of its measured place."], "notes_on_the_results": {"notes": ["Relaxed BiOCl: space group P4/nmm, 6 atoms in the primitive cell, 22.57 Å³ per atom, 6.39 g/cm³", "Neighbours: Bi has 4 O at 2.33 Å and 4 Cl at 3.11 Å. O has 4 Bi at 2.33 Å. Cl has 4 Bi at 3.11 Å. The shortest Bi–Bi distance is 3.75 Å.", "The strongest bonds, judged by their lengths, form layers, and the shortest contact between those is Cl–Cl at 4.43 Å.", "Formation energy: −1.241 eV per atom, from rhombohedral Bi (space group R-3m), O₂ molecules and Cl₂ molecules.", "Magnetism: no moments.", "r²SCAN had relaxed the crystal to 19.16 Å³ per atom.", "Band gap (B3LYP): 4.09 eV, indirect, from a point near k = (0.41, 0, 0.45) to Z. The least direct gap is 4.72 eV, at Z. Spin–orbit coupling, which is left out, may narrow this gap. In our tests on 266 insulators with bismuth, pooled over methods from PBE and r²SCAN to hybrids and G₀W₀, it took 0.45 eV off the gap in the median, and up to 1.7. On this structure r²SCAN's gap is 3.09 eV, and its least direct gap is 3.68 eV. Here k is in the reciprocal axes of the conventional cell."], "on_the_method": {"caveats": ["Its layers, chains or molecules are all but unbound in this functional, so its volume probably depends on where the relaxation stopped."]}}, "run_times": {"this_calculation": ["r²SCAN single point, 3 runs (6 atoms): from 3 s (294 k-points) to 9 s (72 k-points, spin-polarised) on 4 vCPUs, summing to 15 s.", "r²SCAN relaxation, 2 runs (6 atoms): 6 s (384 k-points, 2 steps) and 11 s (72 k-points, 6 steps) on 4 vCPUs (Intel Xeon 6975P-C).", "B3LYP relaxation, 2 runs (6 atoms, 32 k-points): 16 s (2 steps) and 7.7 min (15 steps) on 16 vCPUs (Intel Xeon).", "r²SCAN single point with band energies, 3 runs (6 atoms, 64 k-points): from 2 s (bands at 16 k-points) to 6 s (bands at 65 k-points) on 4 vCPUs (Intel Xeon 6975P-C), summing to 12 s.", "B3LYP single point with band energies (6 atoms, 75 k-points, bands at 2 k-points): 12 s on 16 vCPUs (Intel Xeon).", "Together these used 2.2 vCPU-hours."]}}